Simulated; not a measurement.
{"formula": "LaCu2AlGe", "space_group": "P4/nmm", "property": "relaxed structure and formation energy", "method": {"name": "r²SCAN", "program": "dft", "known_error": "On alloys and other crystals with few anions or none in our tests, it missed measured formation enthalpies by 0.05 eV per atom and volumes by 1.5% on average. Its competing phases and elements may have used any of our builds. Put on one zero, their energies agreed within 0.13 meV per atom in nine of ten, but about one magnetic run in fifty ended in another state."}, "notes": ["A learned potential took the relaxation's first steps, and DFT finished it. No distortion of lower symmetry was looked for, except any that an order of spins or orbitals brings, so the crystal may be unstable against one.", "The hull is built from a list of measured and predicted phases of these elements, in the same method. Most of those were relaxed by a learned potential and then loosely by DFT, which in a few left the potential's cell as it was.", "In our tests the cohesive energies of 22 transition metals missed by 0.4 eV per atom on average, and a compound carries its elements' errors in proportion.", "The states at the Fermi level are averaged over about 0.1 eV.", "A label such as Cu1 counts that element's sites, in the structure's order.", "The formation energy is relative to double hcp La, fcc Cu, fcc Al and diamond Ge.", "Our list of phases has no other structure of this formula, so none was compared."], "structure": {"origin_choice": 2, "cell": {"a": 4.206, "c": 10.324}, "sites": [["La", "2c", 0.25, 0.25, 0.2386], ["Cu", "2a", 0.75, 0.25, 0], ["Cu", "2c", 0.25, 0.25, 0.6335], ["Al", "2b", 0.75, 0.25, 0.5], ["Ge", "2c", 0.25, 0.25, 0.871]], "relaxed_in": "r²SCAN", "before_relaxation": {"source": "a guess, made by putting other elements into a known structure and scaling its cell", "space_group": "P4/nmm", "origin_choice": 2, "cell": {"a": 4.231, "c": 10.168}, "sites": [["La", "2c", 0.25, 0.25, 0.2429], ["Cu", "2a", 0.75, 0.25, 0], ["Cu", "2c", 0.25, 0.25, 0.631], ["Al", "2b", 0.75, 0.25, 0.5], ["Ge", "2c", 0.25, 0.25, 0.8695]]}}, "values": {"formation_energy_eV_per_atom": -0.56, "energy_above_hull_meV_per_atom": 22, "cohesive_energy_eV_per_atom": 4.4, "band_gap_eV": 0.0, "states_at_fermi_level_per_eV_per_atom": 0.39, "unenhanced_sommerfeld_coefficient_mJ_per_K2_per_mol_of_atoms": 0.92, "density_g_per_cm3": 6.65, "volume_Å3_per_atom": 18.26, "magnetic_order": "none", "dimensions_of_bonding": 3, "is_polar": false, "nearest_neighbours_Å": {"Cu–Ge": 2.45, "Cu–Al": 2.51, "La–Ge": 3.18}, "neighbours": {"La": "4 Ge at 3.18 Å, 8 Cu (4 at 3.24 and 4 at 3.25 Å) and 4 Al at 3.42 Å [1 more Ge at 3.80 Å]", "Cu1": "4 Ge at 2.49 Å, 4 Cu at 2.97 Å and 4 La at 3.24 Å", "Cu2": "1 Ge at 2.45 Å, 4 Al at 2.51 Å and 4 La at 3.25 Å", "Al": "4 Cu at 2.51 Å, 4 Al at 2.97 Å and 4 La at 3.42 Å [distorted cuboctahedron]", "Ge": "5 Cu (1 at 2.45 and 4 at 2.49 Å) and 4 La at 3.18 Å [1 more La at 3.80 Å]"}, "shortest_distances_of_other_pairs_Å": {"Ge–Ge": 3.99}, "lowest_mixture_of_other_formulas": [{"formula": "LaCu6Al5", "space_group": "Fddd", "share_of_atoms": 0.379, "formation_energy_eV_per_atom": -0.406, "structure_is_by_analogy": true}, {"formula": "La3Cu2Ge4", "space_group": "C2/m", "share_of_atoms": 0.379, "formation_energy_eV_per_atom": -0.818, "structure_is_from": "Alexandria"}, {"formula": "LaCu9Al4", "space_group": "I4/mcm", "share_of_atoms": 0.147, "formation_energy_eV_per_atom": -0.324, "structure_is_by_analogy": true}, {"formula": "LaCuGe", "space_group": "P6_3/mmc", "share_of_atoms": 0.095, "formation_energy_eV_per_atom": -0.743, "structure_is_by_analogy": true}], "energy_above_that_mixture_meV_per_atom": 22}, "notes_on_the_results": {"notes": ["No lower state came from starting with parallel or opposed spins."]}, "run_times": {"relaxation_and_ground_state": ["The learned potential PET-MAD, first guess at the structure, which DFT may not use (10 atoms): 15 s on 4 vCPUs (AMD EPYC).", "r²SCAN single point, 8 runs (10 atoms): from 9 s (216 k-points, light settings) to 21 s (196 k-points, spin-polarised, light settings) on 4 vCPUs (AMD EPYC), summing to 2.1 min.", "r²SCAN single point, 4 runs (20 atoms, spin-polarised, light settings): from 13 s (98 k-points) to 19 s (108 k-points) on 16 vCPUs (AMD EPYC), summing to 61 s.", "r²SCAN relaxation (10 atoms, 200 k-points, 5 steps): 25 s on 4 vCPUs (AMD EPYC).", "r²SCAN relaxation (10 atoms, 486 k-points, 5 steps): 19 s on 16 vCPUs (AMD EPYC).", "r²SCAN single point with band energies (10 atoms, 256 k-points, bands at 126 k-points): 10 s on 16 vCPUs (AMD EPYC).", "Together these used 35 vCPU-minutes."]}}